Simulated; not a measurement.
{"formula": "Rb3K3ZnF8", "space_group": "R-3m", "property": "effective masses", "method": {"name": "r²SCAN without spin–orbit coupling or phonons, as the bare bands' conductivity masses, averaged over each edge's carriers at 300 K", "program": "The DFT code and BoltzTraP2 26.3.1", "known_error": "We have no test on bands as narrow as its holes', whose masses depend strongly on the functional, and whose real carriers often hop as small polarons, while in our tests the electrons' masses of 12 semiconductors were 8% off HSE06's."}, "notes": ["A carrier's mass is the harmonic mean over directions.", "The distance to the next band is the least at one k-point, among the states within 0.1 eV of the edge.", "A density-of-states mass gives the effective density of states at 300 K, and can lie under the conductivity mass where a band isn't parabolic.", "Values are capped at 50 mₑ. A heavier mass is only rough, and the interpolation's noise can make it far too light.", "Coordinates of k are in the reciprocal axes of the conventional cell.", "The remaining notes are on the crystal's structure and ground state.", "The gap of a halide in r²SCAN is typically 25 to 35% too narrow, by our tests."], "caution": "Some of these results are doubtful; see the notes after them.", "values": {"electron_mass_mₑ": 0.62, "electron_masses_by_direction_mₑ": {"in the ab plane": 0.6, "along c": 0.65}, "electron_density_of_states_mass_mₑ": 0.61, "effective_density_of_conduction_states_at_300_K_per_cm3": 1.2e+19, "conduction_bottom_at": "Γ", "distance_to_the_next_conduction_band_eV": 2.58, "hole_mass_mₑ": "over 50", "hole_masses_by_direction_mₑ": {"in the ab plane": "over 50", "along c": "over 50"}, "hole_density_of_states_mass_mₑ": 43, "effective_density_of_valence_states_at_300_K_per_cm3": 7e+21, "valence_top_at": "zone-boundary point k = (0, 0, 1.5)", "distance_to_the_next_valence_band_eV": 0.0}, "structure": {"cell": {"a": 7.464, "c": 18.934}, "sites": [["Rb", "9d", 0.5, 0, 0.5], ["K", "9e", 0.5, 0, 0], ["Zn", "3a", 0, 0, 0], ["F", "6c", 0, 0, 0.2557], ["F", "18h", 0.1325, 0.8675, 0.0625]], "relaxed_in": "r²SCAN", "starting_structure": "a calculated one from the Alexandria database"}, "ground_state": {"method": "r²SCAN", "program": "dft", "energy_above_hull_meV_per_atom": 42, "magnetic_order": "none"}, "notes_on_the_results": {"notes": ["Holes, whose edge lies at the zone-boundary point k = (0, 0, 1.5): 180 mₑ in the ab plane and 120 along c, with a harmonic mean of 150. Their density-of-states mass, with all bands and valleys, is 42.6 mₑ. Two bands meet at the edge, to within 5 meV.", "A check of the slopes at some points suggests that the interpolation makes the holes about 7% too light."]}, "run_times": {"this_property": ["r²SCAN single point with band energies, 2 runs (15 atoms, 3×3×3 k-mesh): 9 s (bands at 1 k-point) and 13 s (bands at 32 k-points) on 4 vCPUs (Intel Xeon).", "r²SCAN single point with band energies, 4 runs (15 atoms, 3×3×3 k-mesh): from 8 s (bands at 64 k-points) to 22 s (bands at 320 k-points) on 16 vCPUs, summing to 54 s.", "BoltzTraP2, band interpolation and Boltzmann transport (15 atoms, 3 bands, 130 irreducible k-points): 3 s on 4 vCPUs (AMD EPYC).", "Together these used 16 vCPU-minutes."]}}